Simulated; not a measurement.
{"material": "amorphous Si₆₈Mg₃₂ oxynitride with 40% N", "family": "silicate glasses and oxynitrides", "design": {"base": "Si", "second": "Mg", "second_percent": 32, "third": null, "third_percent": 0, "fourth": null, "fourth_percent": 0, "nitrogen": 40}, "nominal_atomic_percent": {"Mg": 13.33, "N": 23.33, "O": 35.0, "Si": 28.33}, "method": "One cell of this glass, which learned potentials quenched from the melt and DFT then relaxed. One cell's values scatter about the glass's. Springs kept the hot anions from pairing. So fast a quench leaves more disorder than a real glass has, and the composition may really crystallise or unmix. VASP then calculated the cells in r²SCAN+rVV10 at one k-point, without spin. A learned potential proposes how the ions follow a strain or a field, and directions in which it slides are pinned. That can leave one cell's modulus a fifth too high. The moduli are Voigt's averages, an upper bound. Neighbours are counted within 1.32 times the cation's usual distance to its three nearest anions, and their means are over the cations. The mean bond length averages each kind of bond's median. The formation energy is from the elements' crystals and molecules, with no correction. The electrons' responses are plain r²SCAN's. The spectrum is of independent electrons on a finer mesh, with the empty bands raised by HSE06's shift. Tauc's line is fitted where α is 30,000 to 200,000 per cm, and no gap is given where it ends well below the cells' lowest transitions. The index is at 633 nm, from ε∞ in a finite field, with that spectrum's dispersion.", "check_against_measurements": {"summary": "Against measurements on dense films and bulk glasses of oxides and oxynitrides, this method's mean error, and its root-mean-square error in a change, were: density 1% low and 5% (45 cases); Young's modulus 18% low and 21% (29 cases); index 1% high and 3% (34 cases); dielectric constant κ 3% low and 37% (76 cases); Tauc gap 13% low and 23% (31 cases, and 1 with no value). Over amorphous materials of all sorts, they were 1% high and 2% for 50 bond lengths, and 1% high and 13% for 53 coordination numbers. No formation energy or thermal conductivity was compared.", "properties": {"density": {"bar": "met", "least_change_taken_as_resolved": "12%"}, "Young's modulus": {"bar": "missed, with an error in a change of 21% (23% among films), against a bar of 11% and 64% for predicting no change", "least_change_taken_as_resolved": "26%"}, "refractive index": {"bar": "missed, with an error in a change of 4.1% among films, against a bar of 3.5% and 19% for predicting no change", "least_change_taken_as_resolved": "7%"}, "dielectric constant κ": {"bar": "missed, with an error in a change of 37% (45% among films), against a bar of 15% and 90% for predicting no change", "least_change_taken_as_resolved": "45%"}, "Tauc gap": {"bar": "missed, with an error in a change of 23%, against a bar of 9% and 39% for predicting no change", "least_change_taken_as_resolved": "26%"}, "mean bond length": {"bar": "missed, with an error in a change of 2.7% among films, against a bar of 2% and 22% for predicting no change", "least_change_taken_as_resolved": "4%"}, "mean coordination number": {"bar": "missed, with an error in a change of 13% (15% among films), against a bar of 10% and 69% for predicting no change", "least_change_taken_as_resolved": "17%"}}}, "atoms_in_the_cell": {"Mg": 14, "N": 24, "O": 36, "Si": 29}, "density_g_per_cm3": 2.836, "youngs_modulus_gpa": 133.709, "mean_coordination": 4.256, "mean_bond_length_angstrom": 1.836, "formation_energy_ev_per_atom": -2.149, "static_dielectric_constant": 8.061, "refractive_index": 1.761, "tauc_gap_ev": 4.822, "bulk_modulus_gpa": 92.43, "shear_modulus_gpa": 53.106, "electronic_dielectric_constant": 3.037, "hse06_gap_between_levels_at_gamma_ev": 4.067, "failures": [], "structure_from_the_learned_potential": {"cubic_cell_side_angstrom": 10.68, "positions_angstrom": {"Mg": [[0.443, 9.051, 4.042], [5.098, 10.103, 4.875], [6.057, 1.013, 10.368], [0.765, 9.325, 7.201], [3.28, 4.003, 4.707], [6.613, 7.625, 6.43], [8.617, 1.815, 1.065], [4.132, 7.602, 7.287], [7.591, 5.003, 4.839], [3.038, 1.424, 3.524], [2.515, 0.59, 9.073], [9.428, 4.513, 7.806], [4.148, 3.384, 9.976], [7.458, 9.011, 0.666]], "N": [[4.696, 1.923, 0.819], [1.241, 4.684, 4.612], [6.015, 6.116, 3.763], [1.165, 7.278, 3.442], [2.4, 0.546, 1.67], [0.105, 4.202, 9.378], [2.725, 4.929, 10.108], [4.739, 0.294, 3.029], [5.228, 6.877, 1.067], [9.88, 10.15, 7.997], [10.503, 6.221, 1.134], [7.265, 0.143, 8.47], [7.173, 0.175, 1.264], [7.45, 2.683, 9.941], [1.376, 0.427, 4.382], [0.968, 10.246, 10.136], [8.31, 7.876, 7.772], [9.358, 3.901, 5.815], [3.098, 2.194, 5.665], [9.135, 8.621, 10.256], [2.444, 7.442, 0.792], [5.32, 0.768, 6.428], [8.565, 5.603, 9.655], [5.713, 4.983, 9.593]], "O": [[7.782, 6.244, 1.79], [4.027, 8.067, 3.019], [10.353, 6.214, 7.187], [1.881, 4.669, 7.547], [9.585, 10.516, 4.008], [4.608, 0.4, 9.078], [10.343, 2.576, 3.712], [6.975, 10.477, 4.009], [9.106, 2.365, 7.917], [1.993, 6.97, 6.155], [7.254, 4.312, 7.716], [0.4, 1.865, 6.383], [4.112, 7.197, 9.358], [5.509, 8.988, 7.587], [4.382, 9.515, 0.781], [5.409, 3.701, 5.819], [5.331, 6.049, 7.003], [2.14, 10.656, 7.069], [0.507, 9.047, 1.86], [3.454, 5.979, 4.433], [6.615, 2.252, 2.844], [10.386, 8.391, 5.817], [8.209, 6.708, 5.528], [1.687, 7.123, 8.682], [9.262, 0.797, 10.128], [2.383, 2.507, 9.16], [7.912, 9.58, 6.073], [5.89, 4.347, 1.641], [6.761, 7.615, 9.878], [9.319, 5.022, 3.56], [3.987, 3.167, 3.127], [9.256, 4.099, 1.096], [8.429, 1.402, 5.634], [4.912, 8.112, 5.344], [10.523, 0.826, 1.876], [4.725, 3.173, 7.946]], "Si": [[9.344, 7.336, 6.454], [1.037, 10.492, 1.117], [10.044, 10.001, 9.682], [5.57, 10.59, 7.858], [3.981, 8.037, 1.402], [6.385, 0.601, 2.665], [4.681, 7.041, 4.13], [8.354, 7.368, 9.42], [7.249, 4.32, 9.438], [10.393, 4.07, 4.476], [5.483, 6.571, 10.074], [2.654, 6.568, 9.992], [5.23, 2.929, 2.134], [1.806, 6.246, 4.538], [9.208, 5.486, 2.025], [1.795, 1.128, 5.933], [8.28, 1.512, 9.011], [8.335, 9.648, 7.694], [9.539, 2.324, 6.356], [0.986, 7.421, 1.768], [4.013, 0.36, 1.461], [8.261, 10.67, 4.937], [6.176, 5.877, 2.124], [0.042, 1.016, 3.508], [1.741, 3.971, 9.117], [1.307, 6.152, 7.399], [10.001, 5.025, 10.541], [5.623, 4.497, 7.371], [4.614, 2.282, 6.447]]}}, "structure_relaxed_by_dft": {"cubic_cell_side_angstrom": 10.656, "positions_angstrom": {"Mg": [[0.439, 9.037, 4.021], [5.076, 10.094, 4.866], [6.049, 1.018, 10.348], [0.781, 9.274, 7.152], [3.304, 4.016, 4.73], [6.592, 7.617, 6.419], [8.647, 1.808, 1.061], [4.108, 7.603, 7.245], [7.54, 4.957, 4.858], [3.031, 1.445, 3.528], [2.518, 0.577, 9.035], [9.391, 4.499, 7.783], [4.117, 3.344, 9.957], [7.461, 9.028, 0.639]], "N": [[4.684, 1.924, 0.828], [1.239, 4.678, 4.631], [6.0, 6.106, 3.744], [1.155, 7.265, 3.433], [2.384, 0.569, 1.679], [0.108, 4.198, 9.333], [2.727, 4.913, 10.08], [4.721, 0.304, 3.025], [5.196, 6.847, 1.043], [9.87, 10.103, 7.967], [10.482, 6.202, 1.131], [7.253, 0.137, 8.461], [7.164, 0.203, 1.272], [7.443, 2.674, 9.931], [1.372, 0.408, 4.377], [0.989, 10.225, 10.109], [8.294, 7.843, 7.756], [9.329, 3.881, 5.805], [3.095, 2.188, 5.655], [9.125, 8.601, 10.23], [2.432, 7.43, 0.785], [5.335, 0.78, 6.413], [8.546, 5.583, 9.636], [5.697, 4.981, 9.494]], "O": [[7.767, 6.216, 1.77], [4.021, 8.057, 3.004], [10.324, 6.186, 7.155], [1.905, 4.657, 7.519], [9.558, 10.486, 3.994], [4.597, 0.411, 9.058], [10.322, 2.574, 3.703], [6.952, 10.446, 4.005], [9.096, 2.352, 7.91], [1.991, 6.983, 6.157], [7.252, 4.287, 7.694], [0.406, 1.852, 6.377], [4.087, 7.187, 9.316], [5.495, 8.969, 7.581], [4.354, 9.506, 0.773], [5.382, 3.723, 5.829], [5.324, 6.06, 6.993], [2.15, 10.612, 7.054], [0.504, 9.042, 1.862], [3.442, 5.98, 4.439], [6.576, 2.264, 2.877], [10.349, 8.361, 5.775], [8.166, 6.665, 5.519], [1.648, 7.095, 8.68], [9.255, 0.78, 10.104], [2.38, 2.486, 9.136], [7.885, 9.535, 6.062], [5.886, 4.339, 1.604], [6.748, 7.598, 9.853], [9.287, 5.011, 3.561], [3.967, 3.192, 3.123], [9.256, 4.067, 1.093], [8.41, 1.383, 5.633], [4.898, 8.11, 5.33], [10.49, 0.835, 1.868], [4.717, 3.154, 7.951]], "Si": [[9.31, 7.308, 6.424], [1.037, 10.481, 1.11], [10.05, 9.97, 9.648], [5.561, 10.572, 7.84], [3.965, 8.023, 1.388], [6.367, 0.61, 2.674], [4.669, 7.034, 4.117], [8.345, 7.343, 9.404], [7.246, 4.305, 9.421], [10.365, 4.064, 4.478], [5.461, 6.564, 10.028], [2.639, 6.552, 9.969], [5.21, 2.94, 2.132], [1.794, 6.241, 4.535], [9.193, 5.462, 2.022], [1.801, 1.115, 5.924], [8.265, 1.501, 8.998], [8.316, 9.613, 7.686], [9.52, 2.309, 6.349], [0.979, 7.41, 1.762], [3.996, 0.372, 1.464], [8.237, 10.631, 4.931], [6.161, 5.869, 2.107], [0.044, 1.015, 3.501], [1.743, 3.955, 9.089], [1.298, 6.129, 7.381], [9.99, 5.007, 10.51], [5.602, 4.513, 7.424], [4.611, 2.288, 6.443]]}}, "run_times": ["melt and quench on the learned potential PET-MAD-S 1.6, 6 runs (96 to 103 atoms): 3,435 to 3,932 s each on 4 vCPUs (Intel Xeon).", "r²SCAN+rVV10 relaxation in VASP, 6 runs (96 to 103 atoms): 126 to 499 s each on 16 vCPUs (AMD EPYC, Intel Xeon).", "r²SCAN response to a field in VASP, 4 runs (101 to 103 atoms): 539 to 1,012 s each on 16 vCPUs (AMD EPYC, Intel Xeon).", "r²SCAN+rVV10 force constants in VASP, 4 runs (101 to 103 atoms): 379 to 668 s each on 16 vCPUs (AMD EPYC, Intel Xeon).", "r²SCAN+rVV10 elastic constants in VASP, 6 runs (96 to 103 atoms): 522 to 880 s each on 16 vCPUs (AMD EPYC, Intel Xeon).", "HSE06 levels in VASP, 4 runs (101 to 103 atoms): 118 to 176 s each on 16 vCPUs (AMD EPYC, Intel Xeon).", "r²SCAN optical spectrum in VASP, 4 runs (101 to 103 atoms): 291 to 701 s each on 16 vCPUs (AMD EPYC, Intel Xeon)."]}